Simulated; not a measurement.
{"material": "amorphous SiO₂/largely crystalline HfO₂ with an oxide layer of Te, at 10.9×10¹⁴ cations/cm²", "family": "thinner and thicker dipole layers between amorphous silica and largely crystalline hafnia", "design": {"dopant": "Te", "codopant": null, "share": 50, "cations": 12}, "added_cations_1e14_per_cm2": {"Te": 10.88}, "method": "Learned potentials made this structure. NEP89 quenched the two films, and PET-MAD relaxed them, and then, with every mass set to 25 u, melted the middle of the stack at 5000 K, held it at 3200 K for 4.5 ps, cooled it to 1400 K in 9 ps and then to 100 K, and relaxed it. r²SCAN at 500 eV (PAW, Γ point, dipole correction) then relaxed it for up to 12 steps, towards 0.12 eV/Å. Atoms tagged 0 stayed where the potentials put them, and those tagged 2 moved as one body. The undoped stacks' and crystalline oxides' values were calculated beforehand in the DFT code, with the same PAW files. A threshold shift is the vacuum step of a blank, which is the same stack with a layer of HfO₂, less this stack's. The blank's layer has as many cations as this one. What HSE06 adds to the blank is taken from a blank with eight. No cell was tested for whether bonds still join the silica to the hafnia.", "check_against_measurements": "At this dose the method failed its check. With La, Al and Y, mean shifts from the blank were 0.37 V off, where predicting no shift gives 0.29, though the three came out in the measured order. From the stack with no layer, which wasn't the check's zero, they were 0.20 V off. The measured values were interpolated or scaled from other doses, and the other elements and quantities are unchecked at this one. No measured shift was compared for Te.", "limits": "There is no silicon channel, gate metal or fixed charge, and the layer was put at the interface by hand. The potentials have no explicit long-range electrostatics. PET-MAD's energies favour large dipoles more than r²SCAN's do, so it probably exaggerates differences between layers. The slab's free faces can set its gap. The melt's height is fixed by an assumed volume for each oxide, which the added thickness mostly repeats.", "note": "This is one small glass. Its step scatters from glass to glass by 0.6 to 1.2 V, depending on the layer, so only the mean of many is a prediction. A state's shares are as the DFT code divides it among the atoms, and another division would give other shares.", "zero_of_the_shifts": "The blank only adds HfO₂ to HfO₂, which should shift nothing, yet its vacuum step lies 0.41 ± 0.05 V from that of the stack with no layer, for an unknown cause. So the zero of these shifts is unsure by about that much, and those from the blank were mostly more negative than the measured ones.", "threshold_shift_of_all_cells_V": {"mean": -0.941, "standard_error": 0.08, "cells": 128, "mean_from_the_stack_with_no_layer": -0.531}, "r2SCAN": {"vacuum_step_hafnia_less_silica_eV": -0.147, "slab_gap_eV": 3.284, "highest_filled_state_shares": {"O": 0.95, "Si": 0.0, "Hf": 0.05, "Te": 0.0}, "lowest_empty_state_shares": {"O": 0.43, "Si": 0.02, "Hf": 0.01, "Te": 0.54}, "threshold_shift_V": -1.105, "largest_force_left_eV_per_angstrom": 0.06, "dopants": {"Te": {"effective_coordination_number": 3.23, "oxygen_bond_angstrom": 1.922, "share_of_its_oxygens_on_Si": 0.28, "share_of_its_oxygens_on_Hf": 0.53}}, "Si_O_Si_bridges": 43, "oxygens_on_one_Si": 10, "O_O_bonds": 0}, "structure_from_the_learned_potentials": {"cell_angstrom": [10.5, 10.5, 32.0], "elements": "O O O O Si O O Si Si Si O O Si O O O O Si Si O O O O O Si Si O Si O O O O O Si Si Si O Si Si Si Si O O O O O O Si O O O O O O O O O O Si Si Si O O Si O O Si O O O Si O O O Hf O O Hf O O O Hf O O Hf O Hf Hf O O O O Hf Hf Hf O O O Hf Hf O O O O O O O Hf Hf Hf Hf O O Hf Hf O O O O Hf O O Hf Hf O Hf O Hf O O O Hf O O O O O O Hf O O O O O O O O Te O O Te O O O Te Te O Te O O O Te O Te O O O Te O O O O O Te O Te O Te Te O", "tags": "010010111110011101101110100110101000000001110010011010100001000001101110212112121222212221121112211222222211111112221111121121121212121222221211111111111111111111111111111111111111", "positions_angstrom": [[6.782, 2.084, 7.669], [9.632, 8.34, 10.792], [2.41, 1.189, 8.466], [6.141, 0.869, 5.429], [1.423, 6.25, 12.302], [6.708, 7.78, 6.698], [5.532, 7.138, 12.564], [10.37, 2.066, 11.091], [10.186, 5.072, 9.971], [6.812, 8.1, 12.413], [1.897, 0.0, 19.143], [4.824, 8.987, 5.55], [7.979, 6.825, 7.116], [4.145, 10.078, 14.344], [4.658, 5.978, 10.276], [0.89, 5.736, 10.858], [10.348, 5.186, 8.351], [2.363, 0.528, 9.924], [8.467, 7.451, 10.053], [9.706, 1.882, 8.072], [1.28, 1.351, 10.805], [8.307, 7.705, 12.992], [8.816, 5.881, 10.382], [5.014, 4.557, 7.866], [5.762, 10.184, 14.654], [10.426, 5.354, 6.736], [1.465, 5.712, 6.284], [1.16, 4.815, 15.028], [2.066, 9.456, 9.573], [2.702, 5.34, 8.561], [10.159, 3.524, 10.447], [10.083, 3.88, 6.179], [10.141, 2.098, 12.711], [9.359, 0.531, 8.906], [7.016, 2.098, 6.056], [4.957, 0.007, 6.157], [5.346, 5.989, 5.608], [6.513, 0.741, 8.526], [1.21, 9.049, 8.189], [5.143, 7.518, 6.217], [9.977, 2.309, 6.525], [7.101, 8.049, 10.775], [9.925, 9.835, 13.025], [1.41, 5.088, 13.433], [9.336, 6.486, 6.24], [7.905, 10.429, 8.544], [3.726, 0.825, 10.704], [2.366, 6.455, 7.434], [0.948, 1.643, 6.19], [5.277, 2.32, 12.16], [6.06, 1.339, 9.941], [7.331, 5.355, 7.305], [0.477, 7.449, 12.873], [8.602, 1.874, 5.716], [4.156, 3.415, 9.955], [1.222, 7.476, 7.98], [6.362, 3.542, 5.656], [3.753, 7.246, 7.08], [2.174, 0.802, 6.87], [4.408, 6.195, 11.882], [5.979, 4.816, 6.586], [10.334, 9.829, 8.465], [5.356, 10.391, 7.755], [4.13, 4.898, 9.182], [1.809, 9.721, 6.842], [2.928, 6.827, 12.105], [4.788, 2.064, 10.655], [3.577, 0.885, 6.05], [9.301, 1.008, 10.452], [4.407, 4.798, 12.681], [9.72, 8.344, 12.423], [8.545, 7.534, 8.435], [7.611, 5.451, 24.744], [4.597, 4.06, 20.585], [2.359, 6.57, 25.041], [5.28, 1.007, 17.925], [0.712, 1.724, 21.223], [9.361, 1.319, 25.042], [7.713, 10.112, 21.326], [7.609, 7.978, 24.552], [5.853, 6.686, 22.855], [4.109, 3.987, 26.141], [4.101, 2.73, 24.558], [5.86, 7.943, 26.504], [2.359, 1.322, 25.042], [3.384, 2.991, 18.175], [5.861, 6.569, 25.036], [4.109, 9.236, 26.139], [2.362, 5.136, 26.571], [9.387, 6.232, 19.043], [5.974, 9.455, 19.35], [0.606, 7.977, 24.555], [7.789, 8.257, 22.447], [0.472, 7.834, 22.43], [5.77, 0.059, 21.165], [5.863, 5.135, 26.564], [0.608, 2.728, 24.56], [9.429, 9.329, 23.062], [5.266, 2.746, 19.197], [5.86, 1.32, 25.041], [9.36, 2.692, 26.512], [2.357, 7.944, 26.51], [5.86, 10.384, 26.567], [2.361, 10.386, 26.568], [4.109, 0.205, 24.749], [7.609, 2.727, 24.557], [9.447, 0.906, 15.25], [6.142, 5.481, 17.171], [7.354, 2.709, 22.384], [2.418, 0.448, 21.082], [4.211, 7.926, 22.466], [5.885, 9.162, 22.639], [0.035, 4.055, 20.243], [0.609, 9.232, 26.14], [7.61, 9.232, 26.138], [9.36, 10.382, 26.569], [6.109, 3.272, 17.227], [1.264, 6.881, 20.68], [7.307, 7.11, 20.721], [9.687, 0.128, 21.529], [9.33, 6.74, 22.924], [7.61, 0.202, 24.75], [8.742, 4.418, 19.384], [6.083, 5.44, 21.193], [9.359, 7.941, 26.507], [4.088, 2.905, 22.367], [6.713, 2.005, 20.477], [7.611, 3.986, 26.137], [5.752, 1.453, 22.841], [9.359, 5.135, 26.566], [6.034, 9.448, 16.125], [0.61, 3.984, 26.144], [2.324, 3.992, 21.949], [5.859, 2.695, 26.509], [6.235, 5.304, 15.105], [0.61, 0.201, 24.749], [0.612, 5.45, 24.751], [2.358, 2.694, 26.514], [9.362, 6.568, 25.038], [4.101, 7.98, 24.555], [3.842, 9.527, 21.286], [4.109, 5.453, 24.75], [4.169, 1.56, 20.635], [5.821, 4.047, 22.727], [2.622, 7.087, 18.33], [2.731, 1.431, 22.868], [7.268, 4.208, 12.868], [0.491, 3.459, 22.007], [1.981, 3.471, 15.493], [8.724, 3.005, 17.966], [5.663, 3.621, 13.563], [6.361, 1.158, 14.783], [4.178, 6.626, 20.791], [1.876, 9.059, 15.841], [4.954, 9.618, 17.792], [2.308, 10.47, 14.788], [6.459, 9.414, 13.343], [3.313, 6.886, 16.556], [9.592, 0.382, 19.45], [4.059, 5.104, 16.748], [1.074, 9.683, 21.805], [8.28, 5.146, 14.877], [8.108, 5.631, 16.755], [8.641, 7.932, 19.222], [2.733, 1.068, 16.31], [6.593, 4.821, 19.142], [7.949, 4.321, 21.281], [2.584, 5.869, 19.919], [2.375, 7.134, 22.972], [10.138, 4.502, 15.347], [5.298, 7.241, 17.541], [9.085, 1.676, 22.744], [9.518, 8.409, 20.823], [7.612, 2.079, 16.69], [7.934, 3.21, 15.177], [0.324, 10.417, 18.104], [1.659, 6.073, 15.92], [8.832, 0.901, 13.531], [3.602, 2.876, 16.331], [10.33, 8.583, 18.175]]}, "structure_after_r2SCAN": {"cell_angstrom": [10.5, 10.5, 32.0], "elements": "O O O O Si O O Si Si Si O O Si O O O O Si Si O O O O O Si Si O Si O O O O O Si Si Si O Si Si Si Si O O O O O O Si O O O O O O O O O O Si Si Si O O Si O O Si O O O Si O O O Hf O O Hf O O O Hf O O Hf O Hf Hf O O O O Hf Hf Hf O O O Hf Hf O O O O O O O Hf Hf Hf Hf O O Hf Hf O O O O Hf O O Hf Hf O Hf O Hf O O O Hf O O O O O O Hf O O O O O O O O Te O O Te O O O Te Te O Te O O O Te O Te O O O Te O O O O O Te O Te O Te Te O", "tags": "010010111110011101101110100110101000000001110010011010100001000001101110212112121222212221121112211222222211111112221111121121121212121222221211111111111111111111111111111111111111", "positions_angstrom": [[6.782, 2.084, 7.669], [9.64, 8.292, 10.761], [2.41, 1.189, 8.466], [6.141, 0.869, 5.429], [1.436, 6.214, 12.239], [6.708, 7.78, 6.698], [5.55, 7.083, 12.55], [10.414, 2.049, 11.091], [10.212, 5.048, 9.96], [6.845, 7.991, 12.32], [1.997, -0.412, 18.721], [4.824, 8.987, 5.55], [7.979, 6.825, 7.116], [4.196, 9.96, 14.069], [4.666, 5.966, 10.27], [0.92, 5.776, 10.769], [10.348, 5.186, 8.351], [2.376, 0.496, 9.908], [8.492, 7.386, 10.034], [9.706, 1.882, 8.072], [1.316, 1.318, 10.813], [8.323, 7.583, 12.925], [8.827, 5.82, 10.367], [5.014, 4.557, 7.866], [5.793, 10.047, 14.412], [10.426, 5.354, 6.736], [1.465, 5.712, 6.284], [1.265, 4.501, 14.818], [2.072, 9.43, 9.56], [2.702, 5.34, 8.561], [10.24, 3.508, 10.45], [10.083, 3.88, 6.179], [10.16, 2.047, 12.703], [9.359, 0.531, 8.906], [7.016, 2.098, 6.056], [4.957, 0.007, 6.157], [5.346, 5.989, 5.608], [6.513, 0.741, 8.526], [1.21, 9.049, 8.189], [5.143, 7.518, 6.217], [9.977, 2.309, 6.525], [7.102, 7.943, 10.698], [9.894, 9.779, 12.964], [1.379, 4.96, 13.249], [9.336, 6.486, 6.24], [7.905, 10.429, 8.544], [3.762, 0.752, 10.632], [2.366, 6.455, 7.434], [0.948, 1.643, 6.19], [5.1, 2.242, 12.169], [6.074, 1.359, 9.935], [7.331, 5.355, 7.305], [0.495, 7.4, 12.836], [8.602, 1.874, 5.716], [4.138, 3.399, 9.927], [1.222, 7.476, 7.98], [6.362, 3.542, 5.656], [3.753, 7.246, 7.08], [2.174, 0.802, 6.87], [4.417, 6.148, 11.882], [5.979, 4.816, 6.586], [10.334, 9.829, 8.465], [5.356, 10.391, 7.755], [4.13, 4.898, 9.182], [1.809, 9.721, 6.842], [2.944, 6.799, 12.105], [4.764, 2.041, 10.63], [3.577, 0.885, 6.05], [9.328, 1.007, 10.449], [4.412, 4.76, 12.679], [9.723, 8.274, 12.393], [8.545, 7.534, 8.435], [7.74, 5.017, 24.32], [4.727, 3.683, 20.185], [2.489, 6.136, 24.617], [5.165, 0.696, 17.463], [0.846, 1.327, 20.819], [9.491, 0.884, 24.618], [7.836, 9.714, 20.912], [7.738, 7.543, 24.128], [5.969, 6.274, 22.442], [4.239, 3.552, 25.717], [4.23, 2.296, 24.134], [5.989, 7.508, 26.08], [2.488, 0.887, 24.618], [3.416, 2.738, 17.829], [5.991, 6.134, 24.612], [4.238, 8.801, 25.715], [2.492, 4.702, 26.147], [9.581, 5.88, 18.695], [6.11, 9.209, 18.884], [0.736, 7.542, 24.131], [7.918, 7.864, 22.049], [0.604, 7.419, 22.015], [5.895, -0.348, 20.78], [5.992, 4.7, 26.14], [0.737, 2.293, 24.136], [9.56, 8.924, 22.648], [5.335, 2.348, 18.828], [5.99, 0.885, 24.617], [9.49, 2.257, 26.088], [2.486, 7.509, 26.086], [5.989, 9.949, 26.143], [2.49, 9.951, 26.144], [4.238, -0.23, 24.325], [7.738, 2.293, 24.133], [9.333, 0.74, 15.12], [6.274, 5.216, 16.857], [7.48, 2.304, 21.973], [2.539, 0.026, 20.665], [4.334, 7.514, 22.05], [6.008, 8.749, 22.232], [0.19, 3.657, 19.854], [0.739, 8.798, 25.715], [7.74, 8.797, 25.714], [9.49, 9.947, 26.145], [6.201, 2.992, 16.914], [1.396, 6.47, 20.275], [7.445, 6.741, 20.326], [9.816, -0.277, 21.115], [9.462, 6.329, 22.489], [7.74, -0.232, 24.326], [8.904, 4.084, 19.014], [6.235, 5.045, 20.805], [9.488, 7.506, 26.083], [4.203, 2.495, 21.978], [6.816, 1.631, 20.04], [7.741, 3.551, 25.713], [5.884, 1.04, 22.414], [9.488, 4.7, 26.142], [6.083, 9.201, 15.797], [0.74, 3.549, 25.72], [2.446, 3.564, 21.571], [5.988, 2.26, 26.085], [6.463, 5.183, 14.774], [0.74, -0.234, 24.325], [0.741, 5.015, 24.326], [2.488, 2.26, 26.09], [9.491, 6.134, 24.613], [4.231, 7.545, 24.131], [3.975, 9.115, 20.861], [4.238, 5.019, 24.326], [4.279, 1.159, 20.229], [5.952, 3.626, 22.323], [2.829, 6.753, 18.015], [2.866, 0.995, 22.447], [7.258, 3.956, 12.552], [0.615, 3.046, 21.608], [2.193, 3.182, 15.046], [8.897, 2.703, 17.58], [5.723, 3.56, 13.471], [6.406, 1.008, 14.59], [4.309, 6.229, 20.37], [1.925, 8.742, 15.373], [4.979, 9.282, 17.424], [2.322, 10.204, 14.408], [6.544, 9.387, 13.096], [3.434, 6.542, 16.225], [9.712, -0.002, 19.038], [4.248, 4.813, 16.328], [1.203, 9.266, 21.376], [8.506, 4.859, 14.622], [8.266, 5.368, 16.456], [8.784, 7.548, 18.814], [2.621, 0.766, 15.98], [6.787, 4.579, 18.773], [8.09, 3.918, 20.892], [2.719, 5.48, 19.519], [2.508, 6.71, 22.545], [10.269, 4.11, 15.189], [5.432, 6.976, 17.173], [9.211, 1.273, 22.316], [9.658, 8.041, 20.395], [7.711, 1.777, 16.405], [7.999, 2.965, 14.883], [0.426, 10.04, 17.694], [1.748, 5.701, 15.788], [8.783, 0.852, 13.372], [3.679, 2.444, 16.022], [10.436, 8.218, 17.747]]}, "run_times": ["melt and quench of 2 cells with the learned potential PET-MAD, 64 runs (180 atoms): 2,871 to 10,060 s each on 4 vCPUs (AMD EPYC, Intel Xeon).", "r²SCAN relaxation, 128 runs (180 atoms): 181 to 1,734 s each on 16 vCPUs (AMD EPYC, Intel Xeon).", "HSE06 single point, 4 runs (180 atoms): 1,315 to 2,470 s each on 16 vCPUs (Intel Xeon)."]}